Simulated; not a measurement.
{"formula": "EuMo(PO4)2", "space_group": "P-1", "property": "magnetic ground state among collinear orders", "method": {"name": "r²SCAN+U (U = 2.7 eV on Mo)", "program": "dft", "known_error": "On oxides and halides with a U in our tests, it told rightly whether a magnet has a net moment or is an antiferromagnet in 158 of 184, missed measured ordered moments by 0.3 μB on average, and gave an order to 10 of 11 that really have none. Its competing phases and elements may have used any of our builds. Put on one zero, their energies agreed within 0.13 meV per atom in nine of ten, but about one magnetic run in fifty ended in another state."}, "notes": ["The moments are spins alone, and a site's is that within a sphere whose radius is about 0.4 of its atom's shortest bond. That holds only a third to three quarters of a 4d or 5d ion's spin.", "The polarisation is averaged over about 0.1 eV.", "r²SCAN can make the volume of a compound of divalent Eu 5% too small. It also binds trivalent Eu too weakly, by about 0.6 eV for each Eu atom beyond its usual error, in our test against measurement."], "caution": "Some of these results are doubtful; see the notes after them.", "values": {"magnetic_order": "ferromagnetic", "kind_of_order_is_decided_in_this_method": true, "net_moment_μB_per_formula_unit": 9.0, "magnetisation_T": 0.68, "site_moments_μB": {"Eu": 6.31, "Mo": 1.51}, "spin_polarisation_at_fermi_level_percent": 100, "whole_band_gap_of_the_insulating_spin_eV": 5.2, "list_of_orders": [{"order": "parallel spins", "energy_meV_per_magnetic_atom": 0}, {"order": "spins opposed in none of the Mo–Mo pairs at 4.82 Å, all at 7.30 Å and half of the Eu–Mo pairs at 3.65 Å", "energy_meV_per_magnetic_atom": 3.8}, {"order": "spins opposed in half of the Mo–Mo pairs at 4.82 Å, none at 7.30 Å and none of the Eu–Mo pairs at 3.65 Å", "energy_meV_per_magnetic_atom": 4.3}, {"order": "Eu opposed to Mo (spins opposed in none of the Mo–Mo pairs at 4.82 Å, none at 7.30 Å and all of the Eu–Mo pairs at 3.65 Å)", "energy_meV_per_magnetic_atom": 7.6}, {"order": "spins opposed in all of the Mo–Mo pairs at 4.82 Å, none at 7.30 Å and all of the Eu–Mo pairs at 3.65 Å", "energy_meV_per_magnetic_atom": 7.6}]}, "structure": {"cell": {"a": 4.843, "b": 7.312, "c": 8.788, "alpha": 91.27, "beta": 97.17, "gamma": 92.08}, "sites": [["Eu", "2i", 0.2359, 0.4863, 0.2264], ["Mo", "2i", 0.2652, 0.9891, 0.2641], ["P", "2i", 0.1928, 0.7646, 0.5711], ["P", "2i", 0.2989, 0.2211, 0.9379], ["O", "2i", 0.097, 0.218, 0.3711], ["O", "2i", 0.1039, 0.067, 0.8672], ["O", "2i", 0.1598, 0.7558, 0.3922], ["O", "2i", 0.1882, 0.4138, 0.9272], ["O", "2i", 0.316, 0.5896, 0.6336], ["O", "2i", 0.3584, 0.9438, 0.6177], ["O", "2i", 0.3643, 0.1908, 0.1127], ["O", "2i", 0.4302, 0.7784, 0.1393]], "relaxed_in": "r²SCAN+U (U = 2.7 eV on Mo)", "starting_structure": "a calculated one, made by putting other elements into a structure from the Materials Project or the Crystallography Open Database and relaxing it with the learned potential PET-OMat"}, "ground_state": {"method": "r²SCAN+U", "program": "dft", "energy_above_hull_meV_per_atom": 8}, "notes_on_the_results": {"notes": ["By their coarse meshes of k-points, the list's energies can be several meV off.", "The crystal's relaxation began in space group C2/m with 12 atoms in the primitive cell, and didn't keep that symmetry.", "The crystal lies 8 meV per atom above another structure of this formula, one built by analogy with a form of SrTiP₂O₈, in space group C2/c.", "Its Eu has a moment of about 6 μB, which marks it as trivalent, or nearly so. The real trivalent ion has no moment in its ground state, since its orbital moment, which is left out here, cancels its spin. r²SCAN+U also puts its one empty majority-spin 4f level at or just above the Fermi level, which closes any real gap or makes it far too narrow.", "This is the lowest state found from ten collinear starts. The list's distances and energies, per Eu or Mo atom, are from rougher runs with fewer k-points, on the structure to which parallel spins first relaxed. With the two compared states relaxed and with the full k-points, the best other state, with Eu opposed to Mo, lies 6.1 meV per Eu or Mo atom higher. The list leaves out further states, from +5.7 up.", "Parallel spins gain 12.6 meV per Eu or Mo atom by a distortion that changes the crystal's symmetry, to which an opposed order led, and the comparison allows for that. Much of that gain may come from another filling of the f orbitals, and not from the atoms' moves.", "The electrons with a U may settle in several states, and this is the lowest that a search found in this cell.", "The ground state's Fermi level lies about 0.2 eV below a gap of about 3.1 eV, with 2 holes between them for every 24 atoms. It is a half-metal, with its gap in the minority spin. r²SCAN puts europium's filled 4f states too high, which often closes a gap, and then makes its magnetic order and spin polarisation unreliable. In that functional the crystal's electrons nearly fill whole bands, so the real one may well be a semiconductor."]}}